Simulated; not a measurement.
{"formula": "CsHo2Ag3Te5", "space_group": "Cmcm", "property": "electric field gradients and quadrupole couplings", "method": {"name": "r²SCAN+rVV10", "program": "our DFT code", "known_error": "In our tests on 74 crystals, 83 quadrupole couplings of various elements lay typically 10% from the measured ones, and within 25% four times in five, though small ones can be far off."}, "notes": ["The gradients are for atoms at rest. Vzz is the tensor's principal value of largest size. A coupling is the size of eQVzz/h, for the isotope's tabulated quadrupole moment Q (Stone, IAEA, INDC(NDS)-0833, 2021). A site's number counts its element's sites in the structure's order.", "Spin–orbit coupling is left out, which can move the gradients at and beside Te. In our tests it moved some heavy elements' by next to nothing, and Bi's in Bi₂Se₃ by over half.", "Any hyperfine field from the 4f moments of Ho is left out.", "The remaining notes are on the crystal's structure and ground state.", "Ho is calculated as trivalent, with its 4f electrons held in the core, so their moment and levels are left out. Its PAW file is pslibrary's, regenerated with an added f projector that was set by agreement with VASP.", "r²SCAN+rVV10 puts Cu's and Ag's filled d levels too high, so such a compound's gap is typically 0.6 to 1.1 eV too narrow, and can close.", "With spin–orbit coupling a gap in r²SCAN+rVV10 is usually too narrow, so it needn't be nearer the real one than the gap without.", "The ground state's values with spin–orbit coupling are our DFT code's without it, plus the changes that VASP finds in r²SCAN, since our DFT code can't add it with our PAW files that hold 4f electrons in the core."], "caution": "Some of these results are doubtful; see the notes after them.", "values": {"sites": {"Cs": {"Vzz_1e21_V_per_m2": 4.14, "asymmetry": 0.26, "Vzz_axis": "along a", "isotope": "133Cs", "quadrupole_coupling_size_MHz": 0.343, "highest_NQR_line_MHz": 0.073}, "Ag1": {"Vzz_1e21_V_per_m2": -6.21, "asymmetry": 0.51}, "Ag2": {"Vzz_1e21_V_per_m2": 0.19, "asymmetry": 0.87}, "Ho": {"Vzz_1e21_V_per_m2": null}, "Te1": {"Vzz_1e21_V_per_m2": 8.85, "asymmetry": 0.95}, "Te2": {"Vzz_1e21_V_per_m2": -16.7, "asymmetry": 0.54}, "Te3": {"Vzz_1e21_V_per_m2": 26.1, "asymmetry": 0.22}}}, "structure": {"cell": {"a": 4.509, "b": 16.222, "c": 18.434}, "sites": [["Cs", "4c", 0, 0.0563, 0.25], ["Ag", "4c", 0, 0.3405, 0.25], ["Ag", "8f", 0, 0.4186, 0.5345], ["Ho", "8f", 0, 0.193, 0.5945], ["Te", "4c", 0, 0.7429, 0.25], ["Te", "8f", 0, 0.177, 0.0711], ["Te", "8f", 0, 0.4345, 0.119]], "relaxed_in": "r²SCAN+rVV10", "starting_structure": "a measured one from the Crystallography Open Database"}, "ground_state": {"method": "r²SCAN+rVV10", "program": "our DFT code", "energy_above_hull_meV_per_atom": 0, "magnetic_order_without_4f_moments": "none"}, "notes_on_the_results": {"notes": ["In 10²¹ V/m², Vzz comes out as −5.02 (asymmetry 0.34) at Ho. That isn't given as a value, since the 4f electrons are frozen as a round shell, which leaves out their own gradient.", "Where the asymmetry is near 1, Vzz's sign and axis say little.", "The remaining notes are on the crystal's structure and ground state.", "The ground state's band edges weren't searched for again with spin–orbit coupling, so its gap with that may be too wide."]}, "run_times": {"this_property": ["Our DFT code, r²SCAN+rVV10 single point with electric field gradients (22 atoms, 54 k-points): 30 s on 16 vCPUs (AMD EPYC)."]}}